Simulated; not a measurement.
{"material": "amorphous Al₀.₆Hf₀.₄O₁.₇ on 4H-SiC", "family": "amorphous insulators on GaN and silicon carbide", "design": {"channel": "4H-SiC", "host": "Al", "guest": "Hf", "share": 0.4, "nitrogen": 0}, "what": "one periodic stack of amorphous Al₀.₆Hf₀.₄O₁.₇ and 4H-SiC(0001), with two interfaces", "formula": "Al24Hf16C120H24O80Si120", "method": "Quenched from the melt with the learned potential PET-MAD, and partly relaxed in r²SCAN with the channel's inner planes held. The barriers use this stack's line-up, HSE06 edges for the channel, and dielectric-dependent PBE0 edges for the vibrating glass. The channel is two mirrored halves, whose backs are capped with hydrogen and face each other across a gap.", "check_against_measurements": {"summary": "Barriers for holes were compared with 18 photoemission values from three groups, mostly of simple oxides on GaN. A change of insulator within one group's values was 0.63 eV off, against 1.03 eV for predicting no change, but among the metal oxides alone it was hardly better than predicting no change. Barriers for electrons failed the same check (1.6 eV off, no better than no change), and oxynitrides, the interface's own dipole and the other properties are unchecked.", "properties": {"barrier for holes": {"bar": "missed, with an error in a change of 0.63 eV, where 0.5 was allowed and predicting no change gives 1.03", "least_change_taken_as_resolved": "0.65 eV"}}, "failed": {"barrier for electrons": "an error in a change of 1.63 eV, against a bar of 0.50 and 1.60 for predicting no change"}}, "known_limit": "Against 12 measured cases on GaN and SiC, ten of this method's conduction edges were within about 0.8 eV, as often high as low. MgO's was about 3 eV too low, and that of an oxide of Al and Ti 1.5 eV too high. So a change in the barrier for electrons between insulators was no better than predicting none.", "caveats": ["By our own rule, a cell is partly crystallised if its cations' strongest Bragg peak is over half a perfect crystal's. Glassy ones have 0.15 to 0.4 of it, and some lie between.", "The hybrid's gaps of these glasses can miss those of real films by about 2 eV either way. Silica's is 9.9 eV against a measured 8.9 (Afanas'ev and Stesmans, 2000), and MgO's barriers on GaN are 2.3 eV for holes and 0.1 for electrons, against a measured 1.2 and 2.8 (Supardan and colleagues, 2019)."], "against_photoemission": "This very pair wasn't compared. In the check's Al₂Hf₂O₇ on 4H-SiC, the insulator's conduction edge over the channel's valence edge is 0.24 eV below one group's measured value, and the barrier for holes is 1.01 eV above one group's measured value. This design may miss by another amount.", "quench_ps": 13.8, "partly_crystallised": false, "strongest_bragg_peak_of_the_cations": 0.237, "barriers_ev": {"electrons": 0.54, "holes": 3.13}, "r2scan_gap_at_one_k_point_ev": 2.707, "largest_force_left_ev_angstrom": 0.078, "structure_from_learned_potential": {"lattice_angstrom": [[9.228, 5.328, 0.0], [-9.228, 5.328, 0.0], [0.0, 0.0, 45.516]], "sites_fractional": [["Si", 0.9967, 0.4951, 0.6037], ["Si", 0.1647, 0.8357, 0.605], ["Si", 0.0016, 0.0036, 0.6019], ["Si", 0.1661, 0.3336, 0.5989], ["Si", 0.3367, 0.6665, 0.6027], ["Si", 0.3316, 0.173, 0.6039], ["Si", 0.5038, 0.5048, 0.6028], ["Si", 0.6658, 0.8354, 0.6014], ["Si", 0.502, 0.0017, 0.6048], ["Si", 0.6652, 0.3359, 0.6015], ["Si", 0.8348, 0.6699, 0.6016], ["Si", 0.8306, 0.1683, 0.6017], ["C", 0.1657, 0.6661, 0.5911], ["C", 0.3337, 0.0027, 0.5911], ["C", 0.1659, 0.1671, 0.5871], ["C", 0.3359, 0.5014, 0.5879], ["C", 0.4985, 0.8348, 0.5884], ["C", 0.4998, 0.3366, 0.5888], ["C", 0.6677, 0.6697, 0.5878], ["C", 0.8336, 0.0024, 0.5887], ["C", 0.6646, 0.1683, 0.5883], ["C", 0.835, 0.5013, 0.5885], ["C", 0.0012, 0.8364, 0.5885], ["C", 0.9978, 0.3334, 0.5876], ["Si", 0.1662, 0.6667, 0.5479], ["Si", 0.3335, 0.0005, 0.5482], ["Si", 0.1666, 0.1662, 0.5463], ["Si", 0.3345, 0.5006, 0.5466], ["Si", 0.4993, 0.8336, 0.5471], ["Si", 0.4997, 0.3338, 0.5471], ["Si", 0.6666, 0.6671, 0.5467], ["Si", 0.8335, 0.0004, 0.5469], ["Si", 0.6657, 0.1666, 0.547], ["Si", 0.834, 0.5001, 0.5469], ["Si", 0.0006, 0.8341, 0.5471], ["Si", 0.999, 0.3334, 0.5465], ["C", 0.1667, 0.5, 0.5331], ["C", 0.3333, 0.8333, 0.5331], ["C", 0.1667, 1.0, 0.5331], ["C", 0.3333, 0.3333, 0.5331], ["C", 0.5, 0.6667, 0.5331], ["C", 0.5, 0.1667, 0.5331], ["C", 0.6667, 0.5, 0.5331], ["C", 0.8333, 0.8333, 0.5331], ["C", 0.6667, 1.0, 0.5331], ["C", 0.8333, 0.3333, 0.5331], ["C", 0.0, 0.6667, 0.5331], ["C", 0.0, 0.1667, 0.5331], ["Si", 0.1667, 0.5, 0.4914], ["Si", 0.3333, 0.8333, 0.4914], ["Si", 0.1667, 1.0, 0.4914], ["Si", 0.3333, 0.3333, 0.4914], ["Si", 0.5, 0.6667, 0.4914], ["Si", 0.5, 0.1667, 0.4914], ["Si", 0.6667, 0.5, 0.4914], ["Si", 0.8333, 0.8333, 0.4914], ["Si", 0.6667, 1.0, 0.4914], ["Si", 0.8333, 0.3333, 0.4914], ["Si", 0.0, 0.6667, 0.4914], ["Si", 0.0, 0.1667, 0.4914], ["C", 0.1667, 0.6667, 0.4776], ["C", 0.3333, 0.0, 0.4776], ["C", 0.1667, 0.1667, 0.4776], ["C", 0.3333, 0.5, 0.4776], ["C", 0.5, 0.8333, 0.4776], ["C", 0.5, 0.3333, 0.4776], ["C", 0.6667, 0.6667, 0.4776], ["C", 0.8333, 0.0, 0.4776], ["C", 0.6667, 0.1667, 0.4776], ["C", 0.8333, 0.5, 0.4776], ["C", 0.0, 0.8333, 0.4776], ["C", 0.0, 0.3333, 0.4776], ["Si", 0.1667, 0.6667, 0.4361], ["Si", 0.3333, 0.0, 0.4361], ["Si", 0.1667, 0.1667, 0.4361], ["Si", 0.3333, 0.5, 0.4361], ["Si", 0.5, 0.8333, 0.4361], ["Si", 0.5, 0.3333, 0.4361], ["Si", 0.6667, 0.6667, 0.4361], ["Si", 0.8333, 0.0, 0.4361], ["Si", 0.6667, 0.1667, 0.4361], ["Si", 0.8333, 0.5, 0.4361], ["Si", 0.0, 0.8333, 0.4361], ["Si", 0.0, 0.3333, 0.4361], ["C", 1.0, 0.5, 0.4224], ["C", 0.1667, 0.8333, 0.4224], ["C", 0.0, 0.0, 0.4224], ["C", 0.1667, 0.3333, 0.4224], ["C", 0.3333, 0.6667, 0.4224], ["C", 0.3333, 0.1667, 0.4224], ["C", 0.5, 0.5, 0.4224], ["C", 0.6667, 0.8333, 0.4224], ["C", 0.5, 1.0, 0.4224], ["C", 0.6667, 0.3333, 0.4224], ["C", 0.8333, 0.6667, 0.4224], ["C", 0.8333, 0.1667, 0.4224], ["Si", 1.0, 0.5, 0.3808], ["Si", 0.1667, 0.8333, 0.3808], ["Si", 0.0, 0.0, 0.3808], ["Si", 0.1667, 0.3333, 0.3808], ["Si", 0.3333, 0.6667, 0.3808], ["Si", 0.3333, 0.1667, 0.3808], ["Si", 0.5, 0.5, 0.3808], ["Si", 0.6667, 0.8333, 0.3808], ["Si", 0.5, 1.0, 0.3808], ["Si", 0.6667, 0.3333, 0.3808], ["Si", 0.8333, 0.6667, 0.3808], ["Si", 0.8333, 0.1667, 0.3808], ["C", 0.1667, 0.6667, 0.367], ["C", 0.3333, 0.0, 0.367], ["C", 0.1667, 0.1667, 0.367], ["C", 0.3333, 0.5, 0.367], ["C", 0.5, 0.8333, 0.367], ["C", 0.5, 0.3333, 0.367], ["C", 0.6667, 0.6667, 0.367], ["C", 0.8333, 0.0, 0.367], ["C", 0.6667, 0.1667, 0.367], ["C", 0.8333, 0.5, 0.367], ["C", 0.0, 0.8333, 0.367], ["C", 0.0, 0.3333, 0.367], ["H", 0.1667, 0.6667, 0.3434], ["H", 0.3333, 0.0, 0.3434], ["H", 0.1667, 0.1667, 0.3434], ["H", 0.3333, 0.5, 0.3434], ["H", 0.5, 0.8333, 0.3434], ["H", 0.5, 0.3333, 0.3434], ["H", 0.6667, 0.6667, 0.3434], ["H", 0.8333, 0.0, 0.3434], ["H", 0.6667, 0.1667, 0.3434], ["H", 0.8333, 0.5, 0.3434], ["H", 0.0, 0.8333, 0.3434], ["H", 0.0, 0.3333, 0.3434], ["Si", 0.9975, 0.4993, 0.0006], ["Si", 0.166, 0.8381, 0.9989], ["Si", 0.9973, 0.998, 0.9995], ["Si", 0.1654, 0.3367, 0.001], ["Si", 0.3329, 0.6675, 0.0009], ["Si", 0.3288, 0.1684, 0.9992], ["Si", 0.4955, 0.4991, 0.9987], ["Si", 0.6659, 0.8304, 0.0015], ["Si", 0.5019, 0.0039, 0.0015], ["Si", 0.6699, 0.3333, 0.9985], ["Si", 0.8329, 0.6659, 0.9999], ["Si", 0.8316, 0.167, 0.9998], ["C", 0.1661, 0.6691, 0.0126], ["C", 0.3322, 0.0033, 0.0134], ["C", 0.1633, 0.1669, 0.0134], ["C", 0.333, 0.502, 0.0146], ["C", 0.4997, 0.8332, 0.0139], ["C", 0.4992, 0.3332, 0.0117], ["C", 0.6636, 0.6631, 0.0138], ["C", 0.8316, 0.9992, 0.0134], ["C", 0.6675, 0.1686, 0.0147], ["C", 0.8327, 0.5004, 0.0138], ["C", 0.9995, 0.8337, 0.014], ["C", 0.9987, 0.3339, 0.0143], ["Si", 0.1663, 0.6671, 0.055], ["Si", 0.3328, 0.0011, 0.0551], ["Si", 0.166, 0.1663, 0.0551], ["Si", 0.3337, 0.5006, 0.0556], ["Si", 0.5002, 0.8331, 0.0556], ["Si", 0.5, 0.3331, 0.0544], ["Si", 0.6659, 0.6655, 0.0553], ["Si", 0.8332, 0.9999, 0.0552], ["Si", 0.6671, 0.1675, 0.0555], ["Si", 0.833, 0.4999, 0.0551], ["Si", 0.0001, 0.8334, 0.0551], ["Si", 0.9996, 0.3334, 0.0555], ["C", 0.1667, 0.5, 0.069], ["C", 0.3333, 0.8333, 0.069], ["C", 0.1667, 1.0, 0.069], ["C", 0.3333, 0.3333, 0.069], ["C", 0.5, 0.6667, 0.069], ["C", 0.5, 0.1667, 0.069], ["C", 0.6667, 0.5, 0.069], ["C", 0.8333, 0.8333, 0.069], ["C", 0.6667, 1.0, 0.069], ["C", 0.8333, 0.3333, 0.069], ["C", 0.0, 0.6667, 0.069], ["C", 0.0, 0.1667, 0.069], ["Si", 0.1667, 0.5, 0.1106], ["Si", 0.3333, 0.8333, 0.1106], ["Si", 0.1667, 1.0, 0.1106], ["Si", 0.3333, 0.3333, 0.1106], ["Si", 0.5, 0.6667, 0.1106], ["Si", 0.5, 0.1667, 0.1106], ["Si", 0.6667, 0.5, 0.1106], ["Si", 0.8333, 0.8333, 0.1106], ["Si", 0.6667, 1.0, 0.1106], ["Si", 0.8333, 0.3333, 0.1106], ["Si", 0.0, 0.6667, 0.1106], ["Si", 0.0, 0.1667, 0.1106], ["C", 0.1667, 0.6667, 0.1245], ["C", 0.3333, 0.0, 0.1245], ["C", 0.1667, 0.1667, 0.1245], ["C", 0.3333, 0.5, 0.1245], ["C", 0.5, 0.8333, 0.1245], ["C", 0.5, 0.3333, 0.1245], ["C", 0.6667, 0.6667, 0.1245], ["C", 0.8333, 0.0, 0.1245], ["C", 0.6667, 0.1667, 0.1245], ["C", 0.8333, 0.5, 0.1245], ["C", 0.0, 0.8333, 0.1245], ["C", 0.0, 0.3333, 0.1245], ["Si", 0.1667, 0.6667, 0.166], ["Si", 0.3333, 0.0, 0.166], ["Si", 0.1667, 0.1667, 0.166], ["Si", 0.3333, 0.5, 0.166], ["Si", 0.5, 0.8333, 0.166], ["Si", 0.5, 0.3333, 0.166], ["Si", 0.6667, 0.6667, 0.166], ["Si", 0.8333, 0.0, 0.166], ["Si", 0.6667, 0.1667, 0.166], ["Si", 0.8333, 0.5, 0.166], ["Si", 0.0, 0.8333, 0.166], ["Si", 0.0, 0.3333, 0.166], ["C", 1.0, 0.5, 0.1797], ["C", 0.1667, 0.8333, 0.1797], ["C", 0.0, 0.0, 0.1797], ["C", 0.1667, 0.3333, 0.1797], ["C", 0.3333, 0.6667, 0.1797], ["C", 0.3333, 0.1667, 0.1797], ["C", 0.5, 0.5, 0.1797], ["C", 0.6667, 0.8333, 0.1797], ["C", 0.5, 1.0, 0.1797], ["C", 0.6667, 0.3333, 0.1797], ["C", 0.8333, 0.6667, 0.1797], ["C", 0.8333, 0.1667, 0.1797], ["Si", 1.0, 0.5, 0.2213], ["Si", 0.1667, 0.8333, 0.2213], ["Si", 0.0, 0.0, 0.2213], ["Si", 0.1667, 0.3333, 0.2213], ["Si", 0.3333, 0.6667, 0.2213], ["Si", 0.3333, 0.1667, 0.2213], ["Si", 0.5, 0.5, 0.2213], ["Si", 0.6667, 0.8333, 0.2213], ["Si", 0.5, 1.0, 0.2213], ["Si", 0.6667, 0.3333, 0.2213], ["Si", 0.8333, 0.6667, 0.2213], ["Si", 0.8333, 0.1667, 0.2213], ["C", 0.1667, 0.6667, 0.2351], ["C", 0.3333, 0.0, 0.2351], ["C", 0.1667, 0.1667, 0.2351], ["C", 0.3333, 0.5, 0.2351], ["C", 0.5, 0.8333, 0.2351], ["C", 0.5, 0.3333, 0.2351], ["C", 0.6667, 0.6667, 0.2351], ["C", 0.8333, 0.0, 0.2351], ["C", 0.6667, 0.1667, 0.2351], ["C", 0.8333, 0.5, 0.2351], ["C", 0.0, 0.8333, 0.2351], ["C", 0.0, 0.3333, 0.2351], ["H", 0.1667, 0.6667, 0.2586], ["H", 0.3333, 0.0, 0.2586], ["H", 0.1667, 0.1667, 0.2586], ["H", 0.3333, 0.5, 0.2586], ["H", 0.5, 0.8333, 0.2586], ["H", 0.5, 0.3333, 0.2586], ["H", 0.6667, 0.6667, 0.2586], ["H", 0.8333, 0.0, 0.2586], ["H", 0.6667, 0.1667, 0.2586], ["H", 0.8333, 0.5, 0.2586], ["H", 0.0, 0.8333, 0.2586], ["H", 0.0, 0.3333, 0.2586], ["Hf", 0.7731, 0.8145, 0.7134], ["Al", 0.2089, 0.248, 0.8211], ["Al", 0.938, 0.7299, 0.7606], ["O", 0.3051, 0.172, 0.9617], ["O", 0.9848, 0.9807, 0.9634], ["Al", 0.1761, 0.1973, 0.659], ["Hf", 0.4638, 0.9816, 0.8357], ["O", 0.1453, 0.0108, 0.9052], ["Al", 0.0563, 0.9003, 0.6623], ["O", 0.1836, 0.6702, 0.905], ["O", 0.3734, 0.6173, 0.6898], ["O", 0.3108, 0.2686, 0.8538], ["O", 0.895, 0.328, 0.7419], ["O", 0.199, 0.4055, 0.807], ["Hf", 0.7197, 0.7183, 0.8256], ["O", 0.8312, 0.6762, 0.9645], ["O", 0.9476, 0.7794, 0.6906], ["O", 0.1661, 0.3167, 0.6867], ["O", 0.687, 0.0919, 0.7517], ["O", 0.6492, 0.0948, 0.808], ["O", 0.5049, 0.0014, 0.9666], ["Hf", 0.0442, 0.4277, 0.8279], ["O", 0.0372, 0.0974, 0.8294], ["O", 0.1648, 0.4199, 0.8633], ["O", 0.8156, 0.1694, 0.6379], ["O", 0.8852, 0.0407, 0.715], ["O", 0.3176, 0.1937, 0.6386], ["O", 0.4714, 0.492, 0.9626], ["O", 0.4012, 0.3203, 0.9078], ["O", 0.9617, 0.8912, 0.7457], ["O", 0.9566, 0.112, 0.8827], ["Al", 0.8039, 0.3316, 0.6601], ["Hf", 0.1091, 0.0826, 0.7285], ["O", 0.9872, 0.4632, 0.6407], ["Hf", 0.5897, 0.9133, 0.776], ["O", 0.9859, 0.6233, 0.738], ["Hf", 0.1548, 0.5262, 0.9346], ["Al", 0.9434, 0.6157, 0.6991], ["O", 0.2085, 0.3809, 0.9138], ["Al", 0.5026, 0.731, 0.9428], ["O", 0.9206, 0.7565, 0.8461], ["Hf", 0.3512, 0.1375, 0.8822], ["O", 0.3886, 0.0441, 0.9183], ["O", 0.8321, 0.6687, 0.6371], ["Al", 0.6709, 0.0139, 0.6608], ["O", 0.769, 0.8774, 0.857], ["Al", 0.2473, 0.3874, 0.769], ["O", 0.9178, 0.2421, 0.8029], ["O", 0.7474, 0.1825, 0.6869], ["O", 0.6488, 0.0205, 0.8625], ["Al", 0.8355, 0.825, 0.9483], ["O", 0.6667, 0.8127, 0.9641], ["O", 0.1473, 0.8357, 0.6407], ["Al", 0.7031, 0.1984, 0.8762], ["Al", 0.9792, 0.6706, 0.8175], ["Al", 0.0472, 0.4972, 0.7348], ["O", 0.3242, 0.2788, 0.7907], ["Al", 0.0305, 0.2962, 0.8896], ["O", 0.282, 0.0806, 0.7462], ["Al", 0.229, 0.0027, 0.9397], ["O", 0.6915, 0.3336, 0.9633], ["O", 0.6109, 0.7823, 0.7461], ["O", 0.5527, 0.6161, 0.8594], ["O", 0.8797, 0.2849, 0.8591], ["O", 0.7545, 0.6383, 0.7395], ["Al", 0.8232, 0.3099, 0.9437], ["Al", 0.543, 0.0403, 0.9306], ["Al", 0.2878, 0.8599, 0.7802], ["O", 0.1802, 0.3538, 0.9653], ["O", 0.5228, 0.0022, 0.6402], ["Hf", 0.1816, 0.4854, 0.6665], ["O", 0.6514, 0.6473, 0.6844], ["Hf", 0.3661, 0.4531, 0.8796], ["O", 0.3692, 0.034, 0.7993], ["O", 0.6734, 0.3524, 0.6379], ["O", 0.5265, 0.5257, 0.6391], ["Hf", 0.961, 0.9269, 0.8792], ["O", 0.0992, 0.7726, 0.7868], ["O", 0.2067, 0.5305, 0.752], ["O", 0.9039, 0.4735, 0.8043], ["O", 0.9952, 0.4887, 0.9642], ["O", 0.5558, 0.888, 0.9196], ["O", 0.8207, 0.8239, 0.9103], ["O", 0.833, 0.1754, 0.9644], ["O", 0.5536, 0.5849, 0.8014], ["Hf", 0.8387, 0.077, 0.8332], ["O", 0.0169, 0.0157, 0.6384], ["Hf", 0.7726, 0.2759, 0.7804], ["O", 0.3857, 0.8324, 0.7504], ["Al", 0.2232, 0.7463, 0.87], ["O", 0.4116, 0.8274, 0.804], ["O", 0.9645, 0.3713, 0.9158], ["Al", 0.391, 0.1735, 0.7754], ["O", 0.1006, 0.6375, 0.8415], ["O", 0.7909, 0.4735, 0.6826], ["O", 0.1728, 0.8563, 0.9631], ["O", 0.8266, 0.6623, 0.7941], ["O", 0.1165, 0.2393, 0.7508], ["Al", 0.5358, 0.7006, 0.6637], ["Al", 0.6894, 0.536, 0.659], ["O", 0.4034, 0.786, 0.8613], ["Hf", 0.6004, 0.5122, 0.767], ["O", 0.4572, 0.6268, 0.9102], ["Al", 0.3209, 0.3419, 0.9432], ["O", 0.3385, 0.6681, 0.9634], ["O", 0.1612, 0.3309, 0.6347], ["O", 0.1481, 0.058, 0.6854], ["O", 0.3466, 0.6488, 0.6387], ["O", 0.4185, 0.4889, 0.7483], ["O", 0.5414, 0.1863, 0.8618], ["O", 0.6266, 0.8723, 0.6886], ["O", 0.659, 0.8427, 0.6374], ["O", 0.2772, 0.935, 0.8602], ["Al", 0.8118, 0.1554, 0.7207], ["O", 0.5897, 0.3122, 0.7729], ["Hf", 0.4008, 0.6634, 0.7315], ["Hf", 0.5784, 0.8038, 0.8809], ["O", 0.6912, 0.1953, 0.9144], ["O", 0.7333, 0.8968, 0.8041], ["O", 0.0688, 0.5391, 0.6963]]}, "structure_after_r2scan": {"lattice_angstrom": [[9.228, 5.328, 0.0], [-9.228, 5.328, 0.0], [0.0, 0.0, 45.516]], "sites_fractional": [["Si", 0.996, 0.4918, 0.6037], ["Si", 0.1648, 0.8321, 0.6041], ["Si", 0.0005, 0.9997, 0.6014], ["Si", 0.165, 0.3294, 0.5988], ["Si", 0.3344, 0.6629, 0.6029], ["Si", 0.3309, 0.1693, 0.6034], ["Si", 0.5033, 0.5023, 0.6027], ["Si", 0.6649, 0.8343, 0.6023], ["Si", 0.4991, 0.9997, 0.6041], ["Si", 0.6644, 0.3337, 0.6013], ["Si", 0.8346, 0.6676, 0.6015], ["Si", 0.8283, 0.1653, 0.6019], ["C", 0.1651, 0.6631, 0.5909], ["C", 0.3324, 0.0002, 0.5904], ["C", 0.1649, 0.1639, 0.5869], ["C", 0.3347, 0.4984, 0.5881], ["C", 0.4976, 0.8322, 0.5888], ["C", 0.499, 0.3344, 0.5889], ["C", 0.6673, 0.6688, 0.5883], ["C", 0.8324, 0.9998, 0.5892], ["C", 0.6634, 0.1664, 0.5881], ["C", 0.8343, 0.4994, 0.5885], ["C", 0.0004, 0.8333, 0.5882], ["C", 0.9971, 0.3302, 0.5878], ["Si", 0.1661, 0.6659, 0.5479], ["Si", 0.3333, 0.0001, 0.5479], ["Si", 0.1664, 0.1655, 0.5462], ["Si", 0.3345, 0.5001, 0.5467], ["Si", 0.4991, 0.833, 0.5472], ["Si", 0.4996, 0.3334, 0.5471], ["Si", 0.6665, 0.6672, 0.5469], ["Si", 0.8331, 0.9999, 0.547], ["Si", 0.6656, 0.1665, 0.5469], ["Si", 0.8341, 0.4999, 0.547], ["Si", 0.0003, 0.8335, 0.5469], ["Si", 0.9987, 0.3327, 0.5465], ["C", 0.1667, 0.5, 0.5331], ["C", 0.3333, 0.8333, 0.5331], ["C", 0.1667, 1.0, 0.5331], ["C", 0.3333, 0.3333, 0.5331], ["C", 0.5, 0.6667, 0.5331], ["C", 0.5, 0.1667, 0.5331], ["C", 0.6667, 0.5, 0.5331], ["C", 0.8333, 0.8333, 0.5331], ["C", 0.6667, 1.0, 0.5331], ["C", 0.8333, 0.3333, 0.5331], ["C", 0.0, 0.6667, 0.5331], ["C", 0.0, 0.1667, 0.5331], ["Si", 0.1667, 0.5, 0.4914], ["Si", 0.3333, 0.8333, 0.4914], ["Si", 0.1667, 1.0, 0.4914], ["Si", 0.3333, 0.3333, 0.4914], ["Si", 0.5, 0.6667, 0.4914], ["Si", 0.5, 0.1667, 0.4914], ["Si", 0.6667, 0.5, 0.4914], ["Si", 0.8333, 0.8333, 0.4914], ["Si", 0.6667, 1.0, 0.4914], ["Si", 0.8333, 0.3333, 0.4914], ["Si", 0.0, 0.6667, 0.4914], ["Si", 0.0, 0.1667, 0.4914], ["C", 0.1667, 0.6667, 0.4776], ["C", 0.3333, 0.0, 0.4776], ["C", 0.1667, 0.1667, 0.4776], ["C", 0.3333, 0.5, 0.4776], ["C", 0.5, 0.8333, 0.4776], ["C", 0.5, 0.3333, 0.4776], ["C", 0.6667, 0.6667, 0.4776], ["C", 0.8333, 0.0, 0.4776], ["C", 0.6667, 0.1667, 0.4776], ["C", 0.8333, 0.5, 0.4776], ["C", 0.0, 0.8333, 0.4776], ["C", 0.0, 0.3333, 0.4776], ["Si", 0.1667, 0.6667, 0.4361], ["Si", 0.3333, 0.0, 0.4361], ["Si", 0.1667, 0.1667, 0.4361], ["Si", 0.3333, 0.5, 0.4361], ["Si", 0.5, 0.8333, 0.4361], ["Si", 0.5, 0.3333, 0.4361], ["Si", 0.6667, 0.6667, 0.4361], ["Si", 0.8333, 0.0, 0.4361], ["Si", 0.6667, 0.1667, 0.4361], ["Si", 0.8333, 0.5, 0.4361], ["Si", 0.0, 0.8333, 0.4361], ["Si", 0.0, 0.3333, 0.4361], ["C", 1.0, 0.5, 0.4224], ["C", 0.1667, 0.8333, 0.4224], ["C", 0.0, 0.0, 0.4224], ["C", 0.1667, 0.3333, 0.4224], ["C", 0.3333, 0.6667, 0.4224], ["C", 0.3333, 0.1667, 0.4224], ["C", 0.5, 0.5, 0.4224], ["C", 0.6667, 0.8333, 0.4224], ["C", 0.5, 1.0, 0.4224], ["C", 0.6667, 0.3333, 0.4224], ["C", 0.8333, 0.6667, 0.4224], ["C", 0.8333, 0.1667, 0.4224], ["Si", 1.0, 0.5, 0.3808], ["Si", 0.1667, 0.8333, 0.3808], ["Si", 0.0, 0.0, 0.3808], ["Si", 0.1667, 0.3333, 0.3808], ["Si", 0.3333, 0.6667, 0.3808], ["Si", 0.3333, 0.1667, 0.3808], ["Si", 0.5, 0.5, 0.3808], ["Si", 0.6667, 0.8333, 0.3808], ["Si", 0.5, 1.0, 0.3808], ["Si", 0.6667, 0.3333, 0.3808], ["Si", 0.8333, 0.6667, 0.3808], ["Si", 0.8333, 0.1667, 0.3808], ["C", 0.1667, 0.6667, 0.367], ["C", 0.3333, 0.0, 0.367], ["C", 0.1667, 0.1667, 0.367], ["C", 0.3333, 0.5, 0.367], ["C", 0.5, 0.8333, 0.367], ["C", 0.5, 0.3333, 0.367], ["C", 0.6667, 0.6667, 0.367], ["C", 0.8333, 0.0, 0.367], ["C", 0.6667, 0.1667, 0.367], ["C", 0.8333, 0.5, 0.367], ["C", 0.0, 0.8333, 0.367], ["C", 0.0, 0.3333, 0.367], ["H", 0.1667, 0.6667, 0.3434], ["H", 0.3333, 0.0, 0.3434], ["H", 0.1667, 0.1667, 0.3434], ["H", 0.3333, 0.5, 0.3434], ["H", 0.5, 0.8333, 0.3434], ["H", 0.5, 0.3333, 0.3434], ["H", 0.6667, 0.6667, 0.3434], ["H", 0.8333, 0.0, 0.3434], ["H", 0.6667, 0.1667, 0.3434], ["H", 0.8333, 0.5, 0.3434], ["H", 0.0, 0.8333, 0.3434], ["H", 0.0, 0.3333, 0.3434], ["Si", 0.9995, 0.4993, 0.0003], ["Si", 0.1683, 0.8385, 0.9984], ["Si", 0.9985, 0.9984, 0.9994], ["Si", 0.1675, 0.3366, 0.0005], ["Si", 0.3358, 0.6677, 0.0009], ["Si", 0.3313, 0.1683, 0.9993], ["Si", 0.498, 0.4981, 0.9988], ["Si", 0.6672, 0.8307, 0.0017], ["Si", 0.5035, 0.0031, 0.0012], ["Si", 0.6724, 0.3328, 0.9981], ["Si", 0.8344, 0.6666, 0.9995], ["Si", 0.8331, 0.1662, 0.9996], ["C", 0.168, 0.6691, 0.0121], ["C", 0.3343, 0.0031, 0.0131], ["C", 0.1653, 0.1672, 0.0131], ["C", 0.3346, 0.5017, 0.0143], ["C", 0.5012, 0.8334, 0.0139], ["C", 0.5018, 0.3326, 0.0117], ["C", 0.6654, 0.6633, 0.0137], ["C", 0.8329, 0.9993, 0.0135], ["C", 0.6687, 0.1678, 0.0144], ["C", 0.8346, 0.5009, 0.0133], ["C", 0.0015, 0.8338, 0.0137], ["C", 0.0004, 0.3337, 0.0139], ["Si", 0.1665, 0.6671, 0.0548], ["Si", 0.3332, 0.0011, 0.055], ["Si", 0.1661, 0.1663, 0.055], ["Si", 0.3338, 0.5005, 0.0555], ["Si", 0.5004, 0.833, 0.0556], ["Si", 0.5006, 0.3329, 0.0544], ["Si", 0.6661, 0.6654, 0.0552], ["Si", 0.8332, 0.9999, 0.0552], ["Si", 0.6672, 0.1673, 0.0553], ["Si", 0.8334, 0.5, 0.0549], ["Si", 0.0004, 0.8333, 0.055], ["Si", 0.9998, 0.3332, 0.0553], ["C", 0.1667, 0.5, 0.069], ["C", 0.3333, 0.8333, 0.069], ["C", 0.1667, 1.0, 0.069], ["C", 0.3333, 0.3333, 0.069], ["C", 0.5, 0.6667, 0.069], ["C", 0.5, 0.1667, 0.069], ["C", 0.6667, 0.5, 0.069], ["C", 0.8333, 0.8333, 0.069], ["C", 0.6667, 1.0, 0.069], ["C", 0.8333, 0.3333, 0.069], ["C", 0.0, 0.6667, 0.069], ["C", 0.0, 0.1667, 0.069], ["Si", 0.1667, 0.5, 0.1106], ["Si", 0.3333, 0.8333, 0.1106], ["Si", 0.1667, 1.0, 0.1106], ["Si", 0.3333, 0.3333, 0.1106], ["Si", 0.5, 0.6667, 0.1106], ["Si", 0.5, 0.1667, 0.1106], ["Si", 0.6667, 0.5, 0.1106], ["Si", 0.8333, 0.8333, 0.1106], ["Si", 0.6667, 1.0, 0.1106], ["Si", 0.8333, 0.3333, 0.1106], ["Si", 0.0, 0.6667, 0.1106], ["Si", 0.0, 0.1667, 0.1106], ["C", 0.1667, 0.6667, 0.1245], ["C", 0.3333, 0.0, 0.1245], ["C", 0.1667, 0.1667, 0.1245], ["C", 0.3333, 0.5, 0.1245], ["C", 0.5, 0.8333, 0.1245], ["C", 0.5, 0.3333, 0.1245], ["C", 0.6667, 0.6667, 0.1245], ["C", 0.8333, 0.0, 0.1245], ["C", 0.6667, 0.1667, 0.1245], ["C", 0.8333, 0.5, 0.1245], ["C", 0.0, 0.8333, 0.1245], ["C", 0.0, 0.3333, 0.1245], ["Si", 0.1667, 0.6667, 0.166], ["Si", 0.3333, 0.0, 0.166], ["Si", 0.1667, 0.1667, 0.166], ["Si", 0.3333, 0.5, 0.166], ["Si", 0.5, 0.8333, 0.166], ["Si", 0.5, 0.3333, 0.166], ["Si", 0.6667, 0.6667, 0.166], ["Si", 0.8333, 0.0, 0.166], ["Si", 0.6667, 0.1667, 0.166], ["Si", 0.8333, 0.5, 0.166], ["Si", 0.0, 0.8333, 0.166], ["Si", 0.0, 0.3333, 0.166], ["C", 1.0, 0.5, 0.1797], ["C", 0.1667, 0.8333, 0.1797], ["C", 0.0, 0.0, 0.1797], ["C", 0.1667, 0.3333, 0.1797], ["C", 0.3333, 0.6667, 0.1797], ["C", 0.3333, 0.1667, 0.1797], ["C", 0.5, 0.5, 0.1797], ["C", 0.6667, 0.8333, 0.1797], ["C", 0.5, 1.0, 0.1797], ["C", 0.6667, 0.3333, 0.1797], ["C", 0.8333, 0.6667, 0.1797], ["C", 0.8333, 0.1667, 0.1797], ["Si", 1.0, 0.5, 0.2213], ["Si", 0.1667, 0.8333, 0.2213], ["Si", 0.0, 0.0, 0.2213], ["Si", 0.1667, 0.3333, 0.2213], ["Si", 0.3333, 0.6667, 0.2213], ["Si", 0.3333, 0.1667, 0.2213], ["Si", 0.5, 0.5, 0.2213], ["Si", 0.6667, 0.8333, 0.2213], ["Si", 0.5, 1.0, 0.2213], ["Si", 0.6667, 0.3333, 0.2213], ["Si", 0.8333, 0.6667, 0.2213], ["Si", 0.8333, 0.1667, 0.2213], ["C", 0.1667, 0.6667, 0.2351], ["C", 0.3333, 0.0, 0.2351], ["C", 0.1667, 0.1667, 0.2351], ["C", 0.3333, 0.5, 0.2351], ["C", 0.5, 0.8333, 0.2351], ["C", 0.5, 0.3333, 0.2351], ["C", 0.6667, 0.6667, 0.2351], ["C", 0.8333, 0.0, 0.2351], ["C", 0.6667, 0.1667, 0.2351], ["C", 0.8333, 0.5, 0.2351], ["C", 0.0, 0.8333, 0.2351], ["C", 0.0, 0.3333, 0.2351], ["H", 0.1667, 0.6667, 0.2586], ["H", 0.3333, 0.0, 0.2586], ["H", 0.1667, 0.1667, 0.2586], ["H", 0.3333, 0.5, 0.2586], ["H", 0.5, 0.8333, 0.2586], ["H", 0.5, 0.3333, 0.2586], ["H", 0.6667, 0.6667, 0.2586], ["H", 0.8333, 0.0, 0.2586], ["H", 0.6667, 0.1667, 0.2586], ["H", 0.8333, 0.5, 0.2586], ["H", 0.0, 0.8333, 0.2586], ["H", 0.0, 0.3333, 0.2586], ["Hf", 0.7975, 0.8057, 0.715], ["Al", 0.2468, 0.2701, 0.8185], ["Al", 0.9601, 0.7307, 0.761], ["O", 0.3111, 0.1717, 0.9614], ["O", 0.9834, 0.9828, 0.9635], ["Al", 0.1692, 0.1776, 0.6581], ["Hf", 0.4894, 0.9879, 0.8355], ["O", 0.1621, 0.0108, 0.905], ["Al", 0.054, 0.8853, 0.6613], ["O", 0.2034, 0.6715, 0.9044], ["O", 0.3692, 0.5733, 0.6888], ["O", 0.3434, 0.2849, 0.8522], ["O", 0.912, 0.3268, 0.7406], ["O", 0.2273, 0.4217, 0.804], ["Hf", 0.7458, 0.7268, 0.8254], ["O", 0.8326, 0.6782, 0.964], ["O", 0.9517, 0.7645, 0.6903], ["O", 0.1478, 0.2845, 0.6871], ["O", 0.7064, 0.0937, 0.7519], ["O", 0.671, 0.1001, 0.8075], ["O", 0.5064, 0.997, 0.9661], ["Hf", 0.0705, 0.4366, 0.8265], ["O", 0.0726, 0.1209, 0.8259], ["O", 0.1896, 0.4252, 0.862], ["O", 0.8068, 0.1632, 0.638], ["O", 0.8823, 0.0268, 0.7138], ["O", 0.317, 0.1864, 0.6383], ["O", 0.4764, 0.4873, 0.9629], ["O", 0.4137, 0.323, 0.9077], ["O", 0.987, 0.8918, 0.744], ["O", 0.9868, 0.1194, 0.8801], ["Al", 0.7988, 0.3186, 0.6593], ["Hf", 0.1269, 0.0928, 0.7267], ["O", 0.9842, 0.4554, 0.6404], ["Hf", 0.6126, 0.9158, 0.7762], ["O", 0.996, 0.6184, 0.7373], ["Hf", 0.165, 0.5264, 0.9349], ["Al", 0.9474, 0.6017, 0.6986], ["O", 0.2277, 0.3905, 0.9132], ["Al", 0.5087, 0.7464, 0.9421], ["O", 0.9479, 0.7645, 0.8478], ["Hf", 0.3728, 0.1454, 0.8811], ["O", 0.4091, 0.0565, 0.9179], ["O", 0.8347, 0.6684, 0.6373], ["Al", 0.6477, 0.9975, 0.6614], ["O", 0.796, 0.8863, 0.8562], ["Al", 0.2674, 0.4092, 0.765], ["O", 0.941, 0.2517, 0.8021], ["O", 0.7402, 0.1679, 0.6873], ["O", 0.6761, 0.0286, 0.862], ["Al", 0.8357, 0.8281, 0.9487], ["O", 0.6679, 0.8152, 0.9642], ["O", 0.1492, 0.8285, 0.6397], ["Al", 0.7267, 0.2048, 0.8755], ["Al", 0.0056, 0.6792, 0.8179], ["Al", 0.0639, 0.4979, 0.7339], ["O", 0.3665, 0.3007, 0.7886], ["Al", 0.0522, 0.3033, 0.8882], ["O", 0.3033, 0.1013, 0.7435], ["Al", 0.2485, 0.0066, 0.9393], ["O", 0.6972, 0.3307, 0.9629], ["O", 0.6355, 0.7931, 0.7448], ["O", 0.5778, 0.626, 0.8598], ["O", 0.9051, 0.2923, 0.8585], ["O", 0.7674, 0.6355, 0.7422], ["Al", 0.837, 0.3151, 0.9437], ["Al", 0.5631, 0.0546, 0.9313], ["Al", 0.3117, 0.859, 0.7803], ["O", 0.1846, 0.3539, 0.9645], ["O", 0.5136, 0.0005, 0.6395], ["Hf", 0.1796, 0.4654, 0.6667], ["O", 0.6613, 0.6542, 0.6847], ["Hf", 0.3897, 0.4626, 0.8797], ["O", 0.3897, 0.0362, 0.7974], ["O", 0.6727, 0.3502, 0.6377], ["O", 0.5291, 0.5252, 0.6395], ["Hf", 0.9763, 0.9247, 0.8807], ["O", 0.1234, 0.7736, 0.786], ["O", 0.2316, 0.5472, 0.7483], ["O", 0.9271, 0.481, 0.8042], ["O", 0.9986, 0.4877, 0.9634], ["O", 0.5709, 0.9012, 0.9187], ["O", 0.822, 0.8314, 0.9103], ["O", 0.8348, 0.1734, 0.9641], ["O", 0.5798, 0.5971, 0.8013], ["Hf", 0.8738, 0.0878, 0.8324], ["O", 0.0159, 0.0061, 0.6383], ["Hf", 0.792, 0.2798, 0.7798], ["O", 0.4107, 0.8415, 0.7503], ["Al", 0.2495, 0.7533, 0.8698], ["O", 0.4348, 0.8304, 0.8043], ["O", 0.9799, 0.3697, 0.9154], ["Al", 0.4133, 0.1767, 0.7737], ["O", 0.1285, 0.6465, 0.8408], ["O", 0.79, 0.464, 0.6827], ["O", 0.179, 0.8585, 0.9626], ["O", 0.8596, 0.6781, 0.7956], ["O", 0.1361, 0.2478, 0.7506], ["Al", 0.525, 0.6832, 0.6626], ["Al", 0.6935, 0.5335, 0.659], ["O", 0.4306, 0.7955, 0.8614], ["Hf", 0.601, 0.5041, 0.7673], ["O", 0.48, 0.6386, 0.9104], ["Al", 0.3304, 0.343, 0.9432], ["O", 0.3451, 0.6706, 0.9632], ["O", 0.1605, 0.3196, 0.6348], ["O", 0.1492, 0.0407, 0.6846], ["O", 0.3425, 0.6407, 0.6391], ["O", 0.4414, 0.5079, 0.7461], ["O", 0.5635, 0.1924, 0.8613], ["O", 0.5639, 0.8428, 0.6891], ["O", 0.6555, 0.8412, 0.639], ["O", 0.301, 0.9426, 0.8597], ["Al", 0.8207, 0.152, 0.72], ["O", 0.6116, 0.3126, 0.7717], ["Hf", 0.4357, 0.6925, 0.7253], ["Hf", 0.6085, 0.8147, 0.8816], ["O", 0.7092, 0.205, 0.9136], ["O", 0.7621, 0.9059, 0.8035], ["O", 0.0717, 0.5292, 0.6952]]}, "definitions": "The barrier for holes is the channel's valence edge less the insulator's, and that for electrons is the insulator's conduction edge less the channel's. By our own rule, the glass's valence edge passes over one filled level for every 20 anions, which in oxides usually puts it 0.2 to 0.7 eV under the highest, and with nitrogen can put it further. Its conduction edge passes over up to as many empty levels that are spread over fewer than ten atoms.", "run_times": ["r²SCAN and HSE06 on the channel's crystal (8 atoms): 8 s on 16 vCPUs (Intel Xeon).", "melt, quench and vibrations of the glass with PET-MAD, 6 runs (108 atoms): 1,012 to 2,528 s each on 4 vCPUs (AMD EPYC, Intel Xeon).", "r²SCAN relaxation of the glass in the DFT code, 6 runs (108 atoms): 90 to 277 s each on 16 vCPUs (AMD EPYC, Intel Xeon).", "levels of the glass in the DFT code, once with HSE06 and twice with dielectric-dependent PBE0, 6 runs (108 atoms): 257 to 540 s each on 16 vCPUs (AMD EPYC, Intel Xeon).", "melt and quench of the insulator on the channel with PET-MAD, 10 runs (288 atoms): 1,234 to 1,736 s each on 16 vCPUs (AMD EPYC).", "r²SCAN relaxation of the stack in the DFT code, 10 runs (384 atoms): 197 to 408 s each on 16 vCPUs (AMD EPYC, Intel Xeon)."]}